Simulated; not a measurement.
{"fragment": "Rh(Me-amd)(CO)2", "formula": "RhC6H9N2O2", "abbreviations": {"Me-amd": "N,N'-dimethylacetamidinate, C4H9N2"}, "face": "MnP-type RhSi(011)", "about": "Part of a network of reactions for the thermal atomic layer deposition of RhSi on itself. The slab was cut from the crystal at rev-vdW-DF2's lattice (a = 5.570, b = 3.107, c = 6.393 Å), and is 7.0 Å thick, with its lowest 50% of atoms held and Si outermost. In rev-vdW-DF2 it had the lowest surface energy of 38 endings of 9 low-index faces that aren't polar, each in its smallest cell, at chemical potentials midway between those of the film's equilibria with its two neighbouring solids. In rev-vdW-DF2's tests of this slab with Cl, CO and an adatom, a finer k-mesh than the energies' moved an energy of adsorption by up to 0.02 eV (1.2%), and more held layers by 0.05 eV (3.8%), where the percentages are of those energies' mean size. The film is taken to be this form of the crystal, though it may grow in another, or be amorphous.", "method": "Plane-wave PAW DFT. rev-vdW-DF2 made the structures and vibrations, from starts that learned potentials proposed, and r²SCAN+rVV10, optB88-vdW and RPBE are single points on those structures. optB88-vdW is close kin to rev-vdW-DF2, so their agreement shows little, and RPBE has no dispersion, so it binds large fragments too weakly. A star marks what is adsorbed. Each fragment is alone in its cell on a clean face, where a film that grows is crowded and rough. Energies are electronic, with no zero-point energy unless they say so. The slab is Rh48Si48, with its lowest 48 atoms held, in a cell of 1.58 nm² by 25 Å, with a dipole correction. Its k-mesh is 2×2 shifted for structures and 2×2 shifted for energies, which are extrapolated from a Gaussian smearing of 0.2 eV. Each energy had a search for lower electronic states. rev-vdW-DF2's also tested for a magnet, and the other methods have spin only where it found one. Free molecules and solids were relaxed in rev-vdW-DF2 too, in cells and meshes of their own, and each method has one cutoff for them and the slab. Atoms count as bonded within 1.22 times the sum of their covalent radii plus 0.1 Å, and hollows of different stacking aren't told apart. Wavenumbers are with the slab held still, so by the reduced mass the stretch of a bond to one of its atoms is too low, by up to about half where that atom is much the lighter.", "search": "The learned potential PET-MAD relaxed 112 starts, which were made by bringing the free molecule down onto the face, and as that could put its centre on the slab, 72 more that were docked. It then tried 96 changes to the lowest. Another learned potential relaxed 144 more starts. DFT relaxed 4 of the proposed structures.", "known_errors": ["Against 9 binding energies of H, O and small molecules on Ru, Rh and Ir, derived from measurements, the mean absolute error was 0.33 eV (29% of the mean size) in rev-vdW-DF2, 0.49 (43%) in r²SCAN+rVV10, 0.33 (29%) in optB88-vdW and 0.29 (25%) in RPBE. In rev-vdW-DF2, all of them were too strong. RPBE's error is mostly that of NH₃ and two alkanes, which it binds too weakly or not at all. In rev-vdW-DF2, 7 differences between them of over 0.2 eV (0.61 on average) were 25% off, and 100% had the right sign. So rev-vdW-DF2 missed our pass mark (0.2 eV and 25%, with differences under 50% off and 85% right in sign). Trends between faces are barely tested. No measured case had a halogen, a precursor or a large ligand, or was on Mo or a compound.", "In all 26 whole reactions that were checked against tabulated enthalpies (of metal halides, carbonyls and RuO₄), all four methods put the way from the gaseous precursor to the film too far uphill, by a mean 1.6 to 1.9 eV a molecule (47% to 57% of the mean size). Their spread doesn't show this error, and how it's shared among the steps is unknown.", "A random 75 early fragments were searched again, about three times as hard and from another seed. In rev-vdW-DF2 that found a state over 0.1 eV lower (3% of a mean formation energy) in 6 of them, by at most 0.8 eV. The larger ones among them had had about 50 to 65 starts on PET-MAD, where later ones have 112."], "adsorption_energy_eV": {"reaction": "Rh(Me-amd)(CO)2(g) → Rh(Me-amd)(CO)2*", "rev-vdW-DF2": -3.62, "r²SCAN+rVV10": -4.01, "optB88-vdW": -3.61, "RPBE": -1.62, "range": "2.39 eV, 74% of their mean size (0.40 eV without RPBE)", "signs": "agree"}, "formation_energy_eV": {"reaction": "Rh(solid) + 6 CH4(g) + 2 NH3(g) + 2 H2O(g) → Rh(Me-amd)(CO)2* + 12.5 H2(g)", "rev-vdW-DF2": 5.54, "r²SCAN+rVV10": 6.37, "optB88-vdW": 5.24, "RPBE": 8.19, "range": "2.95 eV, 47% of their mean size (1.13 eV without RPBE)", "signs": "agree"}, "desorption": {"about": "Whole, by detailed balance with an ideal gas, assuming that every collision sticks with no barrier, on 15 sites a nm². It may react sooner. The adsorbate's atoms vibrate harmonically on a rigid slab, with imaginary modes and those under 50 cm⁻¹ raised to that, which understates the entropy of what is loosely bound.", "°C": [200, 300, 400], "rev-vdW-DF2_zero_point_change_on_adsorbing_eV": 0.03, "free_energy_of_adsorption_at_10_Pa_eV": {"rev-vdW-DF2": [-2.01, -1.69, -1.37], "r²SCAN+rVV10": [-2.4, -2.08, -1.76], "optB88-vdW": [-2.01, -1.68, -1.36], "RPBE": [-0.02, 0.3, 0.62]}, "log10_rate_constant_per_s": {"rev-vdW-DF2": [-17.7, -11.2, -6.6], "r²SCAN+rVV10": [-21.9, -14.6, -9.5], "optB88-vdW": [-17.7, -11.1, -6.6], "RPBE": [3.5, 6.3, 8.3], "range": [25.4, 20.9, 17.8], "range_without_RPBE": [4.2, 3.5, 2.9]}}, "in_rev-vdW-DF2": {"bonded": "Rh to 4 Rh and 2 Si; N to 1 Si; C to 1 Rh", "bonds_to_the_slab_Å": {"Rh1–Si(s)": [2.41, 2.7], "Rh1–Rh(s)": [2.76, 2.99, 3.0, 3.06], "N6–Si(s)": [1.81], "C19–Rh(s)": [2.07]}, "own_bonds_Å": {"C2–N6": 1.47, "N6–C7": 1.37, "C7–C8": 1.51, "Rh1–N12": 2.21, "C7–N12": 1.32, "N12–C13": 1.47, "Rh1–C17": 1.88, "C17–O18": 1.16, "Rh1–C19": 2.01, "C19–O20": 1.18}, "bader_charge_e": -0.84, "bader_charges_e": {"Rh1": 0.23, "C2": 0.32, "N6": -1.4, "C7": 1.02, "C8": 0.01, "N12": -1.08, "C13": 0.32, "C17": 0.95, "O18": -1.11, "C19": 0.82, "O20": -1.12}, "work_function_eV": {"clean": 4.84, "with_it": 4.3}, "d_band_centre_of_the_bonded_atoms_when_clean_eV": -2.06, "largest_move_of_a_slab_atom_Å": 0.24, "wavenumbers_cm-1": "47 59 65 72 74 84 92 110 128 143 151 189 201 205 226 252 262 302 359 382 397 402 417 453 463 510 535 544 638 823 965 994 1026 1078 1096 1104 1122 1156 1322 1349 1382 1408 1411 1424 1440 1443 1449 1460 1516 1782 1981 2913 2914 2926 2975 2980 3006 3009 3023 3077", "poses_and_their_eV_above_it_on_the_structures_mesh": [["Rh to 4 Rh and 2 Si; N to 1 Si; C to 1 Rh", 0.0], ["Rh to 2 Rh and 2 Si; N to 1 Rh; N to 1 Si", 0.22], ["Rh to 4 Rh and 2 Si; N to 1 Si; C to 1 Si; C to 1 Rh", 0.28]], "structure_Å": "Rh1 0.00 0.00 1.22; C2 -3.57 2.94 2.73; H3 -3.09 3.11 3.70; H4 -4.66 2.84 2.85; H5 -3.38 3.82 2.10; N6 -2.97 1.78 2.05; C7 -2.78 0.60 2.72; C8 -3.68 0.29 3.89; H9 -3.15 -0.25 4.68; H10 -4.51 -0.35 3.53; H11 -4.13 1.20 4.31; N12 -1.90 -0.29 2.31; C13 -1.94 -1.63 2.89; H14 -1.41 -1.66 3.86; H15 -2.97 -1.99 3.04; H16 -1.44 -2.33 2.21; C17 1.04 -0.42 2.72; O18 1.71 -0.58 3.66; C19 0.06 2.00 1.44; O20 0.33 2.77 2.29; Si(s) -0.08 -0.12 -1.47; Rh(s) -2.35 -0.36 -0.71; Rh(s) 1.98 1.04 -0.77; Rh(s) -0.64 2.06 -0.51; Rh(s) -0.30 -2.38 -0.59; Si(s) 1.74 -1.23 0.09; Si(s) -2.93 1.82 0.24"}, "doubts": ["Some of these results are doubtful; see the notes after them."], "notes_on_the_results": {"doubts": ["In DFT 1 of its 4 starts didn't stay whole, and the lowest of those became Rh(CO)2* + Me-amd*, so this minimum may be a high and short-lived one, whose energy is no guide to how strongly the face binds it."]}, "run_times": ["a search for a fragment's poses with the learned potential PET-MAD (116 atoms): 2,125 s on 16 vCPUs (Intel Xeon).", "relaxations with a learned potential, and not DFT (116 atoms): 28 s on one shared H100.", "rev-vdW-DF2 relaxation of a slab, 5 runs (96 to 116 atoms): 34 to 1,665 s each on 16 vCPUs (AMD EPYC, Intel Xeon).", "rev-vdW-DF2 single point on a slab, with a search for lower electronic states, 3 runs (96 to 116 atoms): 30 to 291 s each on 16 vCPUs (AMD EPYC).", "r²SCAN+rVV10 single point on a slab, with a search for lower electronic states, 2 runs (96 to 116 atoms): 138 to 201 s each on 16 vCPUs (AMD EPYC).", "optB88-vdW single point on a slab, with a search for lower electronic states, 2 runs (96 to 116 atoms): 26 to 59 s each on 16 vCPUs (AMD EPYC).", "RPBE single point on a slab, with a search for lower electronic states, 2 runs (96 to 116 atoms): 19 to 33 s each on 16 vCPUs (AMD EPYC).", "rev-vdW-DF2 force constants of an adsorbate by finite differences in the DFT code, 4 runs (116 atoms): 791 to 2,594 s each on 16 vCPUs (AMD EPYC, Intel Xeon)."]}